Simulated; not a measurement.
{"formula": "Cu2CdSnSeS3", "space_group": "Cm", "property": "electronic permittivity and Born charges", "method": {"name": "HSE06 perturbation theory, with the ions held, on the structure from r²SCAN", "program": "dft", "known_error": "In our tests of HSE06 on 19 crystals without moments, the electronic permittivity was typically 2% from the measured one, and at worst 35% too low."}, "notes": ["The structure's stability wasn't tested in HSE06.", "The values leave out spin–orbit coupling.", "The remaining notes are on the crystal's structure and ground state.", "r²SCAN puts Cu's and Ag's filled d levels too high, so such a compound's gap is typically 0.6 to 1.1 eV too narrow, and can close."], "caution": "Some of these results are doubtful; see the notes after them.", "structure": {"cell": {"a": 7.983, "b": 7.986, "c": 6.79, "beta": 125.66}, "sites": [["Cu", "4b", 0, 0.2354, 0], ["Cd", "2a", 0.4931, 0, 0.4782], ["Sn", "2a", 0.9869, 0, 0.4844], ["Se", "2a", 0.3792, 0, 0.773], ["S", "2a", 0.8859, 0, 0.7622], ["S", "4b", 0.3524, 0.2596, 0.2079]], "relaxed_in": "r²SCAN", "starting_structure": "a calculated one from the Open Quantum Materials Database"}, "values": {"electronic_permittivity": null, "refractive_index": null, "principal_refractive_indices": null, "birefringence": null, "reflectance_below_the_gap": null, "electronic_polarisability_Å3_per_formula_unit": null, "electronic_permittivity_tensor": null, "born_charges_e": null}, "ground_state": {"method": "r²SCAN", "program": "dft", "energy_above_hull_meV_per_atom": 17, "magnetic_order": "none"}, "notes_on_the_results": {"notes": ["The numbers that follow are only as calculated, and are too unsure to count as results. The response to a field didn't converge with the k-points of our usual mesh, and no finer one was run.", "Electronic permittivity ε∞, with the ions held: 6.78 along b, and from 7.01 to 7.52 in the plane of a and c, with a mean of 7.10. Well below the gap and above the vibrations, the mean gives a refractive index of 2.665, and the birefringence is 0.139.", "Born charges in e, as means over directions: Cu +0.91, Cd +2.32 (principal values +1.96, +2.48 and +2.51), Sn +3.06, Se −1.59 (principal values −2.11, −1.54 and −1.14), S1 −1.84 (principal values −2.51, −1.77 and −1.24), S2 −1.88 (principal values −2.53, −1.80 and −1.32).", "Where the gap without exact exchange is narrow or closed, as it is here, HSE06's electronic permittivity can be far off."]}, "run_times": {"this_property": ["HSE06 single point (8 atoms, 48 k-points): 25 s on 16 vCPUs (AMD EPYC).", "HSE06 DFPT permittivity and Born charges with their ground state (8 atoms, 48 k-points): 28 min on 16 vCPUs (AMD EPYC).", "Together these used 7.6 vCPU-hours."]}}